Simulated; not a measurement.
{"formula": "SbO(SO4)", "space_group": "P-1", "property": "electric field gradients and quadrupole couplings", "method": {"name": "r²SCAN", "program": "dft", "known_error": "In our tests on 74 crystals, 83 quadrupole couplings of various elements lay typically 10% from the measured ones, and within 25% four times in five, though small ones can be far off."}, "notes": ["The gradients are for atoms at rest. Vzz is the tensor's principal value of largest size. A coupling is the size of eQVzz/h, for the isotope's tabulated quadrupole moment Q (Stone, IAEA, INDC(NDS)-0833, 2021). A site's number counts its element's sites in the structure's order.", "Spin–orbit coupling is left out, which can move the gradients at and beside Sb. In our tests it moved some heavy elements' by next to nothing, and Bi's in Bi₂Se₃ by over half.", "The remaining notes are on the crystal's structure and ground state.", "The gap in r²SCAN is typically 20 to 30% too narrow, by our tests."], "structure": {"cell": {"a": 5.172, "b": 5.684, "c": 7.596, "alpha": 67.92, "beta": 70.12, "gamma": 87.89}, "sites": [["Sb", "1a", 0, 0, 0], ["Sb", "1b", 0, 0, 0.5], ["S", "2i", 0.4087, 0.6263, 0.2353], ["O", "2i", 0.0981, 0.9508, 0.758], ["O", "2i", 0.3073, 0.77, 0.0644], ["O", "2i", 0.2821, 0.3309, 0.8555], ["O", "2i", 0.3072, 0.7179, 0.4006], ["O", "2i", 0.3337, 0.3542, 0.3036]], "relaxed_in": "r²SCAN", "starting_structure": "a calculated one from the Alexandria database"}, "values": {"sites": {"Sb1": {"Vzz_1e21_V_per_m2": -42.7, "asymmetry": 0.12, "Vzz_axis": "towards a neighbouring O", "isotope": "121Sb", "quadrupole_coupling_size_MHz": 560, "highest_NQR_line_MHz": 168}, "Sb2": {"Vzz_1e21_V_per_m2": -27.3, "asymmetry": 0.22, "Vzz_axis": "towards a neighbouring O", "isotope": "121Sb", "quadrupole_coupling_size_MHz": 358, "highest_NQR_line_MHz": 106}, "S": {"Vzz_1e21_V_per_m2": -2.46, "asymmetry": 0.79, "isotope": "33S", "quadrupole_coupling_size_MHz": 4.13, "highest_NQR_line_MHz": 2.27}, "O1": {"Vzz_1e21_V_per_m2": 16.2, "asymmetry": 0.11, "isotope": "17O", "quadrupole_coupling_size_MHz": 10.0, "highest_NQR_line_MHz": 3.0}, "O2": {"Vzz_1e21_V_per_m2": 16.0, "asymmetry": 0.2, "isotope": "17O", "quadrupole_coupling_size_MHz": 9.89, "highest_NQR_line_MHz": 2.94}, "O3": {"Vzz_1e21_V_per_m2": 15.2, "asymmetry": 0.37, "isotope": "17O", "quadrupole_coupling_size_MHz": 9.44, "highest_NQR_line_MHz": 2.76}, "O4": {"Vzz_1e21_V_per_m2": 14.2, "asymmetry": 0.11, "isotope": "17O", "quadrupole_coupling_size_MHz": 8.81, "highest_NQR_line_MHz": 2.64}, "O5": {"Vzz_1e21_V_per_m2": 14.5, "asymmetry": 0.13, "isotope": "17O", "quadrupole_coupling_size_MHz": 8.99, "highest_NQR_line_MHz": 2.69}}}, "ground_state": {"method": "r²SCAN", "program": "dft", "energy_above_hull_meV_per_atom": 64, "magnetic_order": "none"}, "notes_on_the_results": {"notes": ["By Löwdin's projections, Sb1's p orbital along the axis of Vzz holds 0.57 electrons, and the two across it 0.55 each on average; Sb2's p orbital along the axis of Vzz holds 0.52 electrons, and the two across it 0.44 each on average. These counts move charge from anions to cations, so they compare only between sites with like neighbours, and to about 0.03 electron. In our tests an imbalance of under 0.2 electron followed the gradient poorly."]}, "run_times": {"this_property": ["r²SCAN single point with electric field gradients (14 atoms, 245 k-points): 8 s on 16 vCPUs (AMD EPYC).", "r²SCAN single point (14 atoms, 245 k-points): 15 s on 16 vCPUs (AMD EPYC).", "Together these used 6.1 vCPU-minutes."]}}